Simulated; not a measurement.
{"formula": "K2PrInI6", "space_group": "R3", "property": "relaxed structure and formation energy", "method": {"name": "r²SCAN+rVV10", "program": "our DFT code"}, "notes": ["A learned potential took the relaxation's first steps, and DFT finished it. No distortion of lower symmetry was looked for, except any that an order of spins or orbitals brings, so the crystal may be unstable against one.", "The values with spin–orbit coupling rest on a further run, with no atom moved. All the others leave it out. In our tests on six compounds, our DFT code and VASP differed by 0.01 eV per atom on average in the coupling's effect on the formation energy.", "The hull is built from a list of measured and predicted phases of these elements, in the same method. Most of those were relaxed by a learned potential and then loosely by DFT, which in a few left the potential's cell as it was.", "A label such as K1 counts that element's sites, in the structure's order.", "Our list of phases has no other structure of this formula, so none was compared.", "Pr is calculated as trivalent, with its 4f electrons held in the core, so their moment and levels are left out. Its PAW file is pslibrary's, regenerated with an added f projector that was set by agreement with VASP.", "Holding 4f in the core leaves false steps in formation energy from one lanthanide to the next. The energy above the hull mostly cancels these steps. A frozen 4f shell overstates the lanthanides' contraction. In our r²SCAN tests against measured cells, insulators' volumes were typically 2% too large with Pr or Nd and 1 to 2% too small with Dy to Tm, against 0.5% too large with Y, La or Lu.", "The gap in r²SCAN+rVV10 is usually too narrow, but the 4f levels that are left out, above all Pr's and Tb's, can really lie inside a wide gap, and make the real one narrower still.", "Its values with spin–orbit coupling are our DFT code's without it, plus the changes that VASP finds in r²SCAN, since our DFT code can't add it with our PAW files that hold 4f electrons in the core."], "structure": {"cell": {"a": 8.623, "c": 21.795}, "sites": [["K", "3a", 0, 0, 0], ["K", "3a", 0, 0, 0.4848], ["Pr", "3a", 0, 0, 0.692], ["In", "3a", 0, 0, 0.2015], ["I", "9b", 0.0083, 0.3871, 0.4369], ["I", "9b", 0.0507, 0.6794, 0.2696]], "relaxed_in": "r²SCAN+rVV10", "before_relaxation": {"source": "a calculated one from the Alexandria database", "space_group": "R3", "cell": {"a": 8.717, "c": 22.801}, "sites": [["K", "3a", 0, 0, 0], ["K", "3a", 0, 0, 0.4907], ["Pr", "3a", 0, 0, 0.6931], ["In", "3a", 0, 0, 0.2005], ["I", "9b", 0.0103, 0.3881, 0.4349], ["I", "9b", 0.0579, 0.6896, 0.274]]}}, "values": {"formation_energy_eV_per_atom": -1.397, "energy_above_hull_meV_per_atom": 72, "band_gap_eV": 2.57, "gap_is_direct": false, "least_direct_gap_eV": 2.67, "density_g_per_cm3": 3.89, "volume_Å3_per_atom": 46.79, "magnetic_order_without_4f_moments": "none", "formation_energy_with_spin_orbit_eV_per_atom": -1.378, "band_gap_with_spin_orbit_eV": 2.49, "least_direct_gap_with_spin_orbit_eV": 2.57, "dimensions_of_bonding": 3, "is_polar": true, "nearest_neighbours_Å": {"Pr–I": 3.13, "In–I": 3.35, "K–I": 3.45}, "neighbours": {"K1": "6 I (3 at 3.45 and 3 at 3.55 Å) [KI₆ octahedron, angles 77 to 105°]", "K2": "6 I (3 at 3.46 and 3 at 3.58 Å) [KI₆ octahedron, angles 74 to 111°]", "Pr": "6 I (3 at 3.13 and 3 at 3.16 Å) [PrI₆ octahedron, angles 86 to 93°]", "In": "6 I (3 at 3.35 and 3 at 3.48 Å) [InI₆ octahedron, angles 85 to 102°]", "I1": "1 Pr at 3.13 Å, 2 K at 3.46 and 3.55 Å and 1 In at 3.48 Å", "I2": "1 Pr at 3.16 Å, 1 In at 3.35 Å and 2 K at 3.45 and 3.58 Å"}, "lowest_mixture_of_other_formulas": [{"formula": "K2PrI5", "space_group": "Pnma", "share_of_atoms": 0.8, "formation_energy_eV_per_atom": -1.706, "structure_is_from": "the Materials Project"}, {"formula": "InI", "space_group": "Cmcm", "share_of_atoms": 0.2, "formation_energy_eV_per_atom": -0.522, "structure_is_from": "the Materials Project"}], "energy_above_that_mixture_meV_per_atom": 72}, "notes_on_the_results": {"notes": ["Through its 6 I, Pr shares corners with 6 In. Through its 6 I, In shares corners with 6 Pr. That count leaves out K.", "The formation energy is relative to bcc K, double hcp Pr, fcc In and solid I₂.", "No moments survive from a start with parallel spins.", "The band gap is indirect, from the zone-boundary point k = (0, 0, 1.5) to the zone-boundary point k = (0.5, 0, 0.5). The least direct gap lies at the zone-boundary point k = (0.5, 0, 0.5). Here k is in the reciprocal axes of the conventional cell.", "In VASP's r²SCAN, the gap with spin–orbit coupling is 2.51 eV, against 2.60 eV without it."], "on_the_method": {"known_error": "On compounds with a large volume per atom in our tests, it missed measured formation enthalpies by 0.06 eV per atom and volumes by 1.7% on average. Its competing phases and elements may have used any of our builds. Put on one zero, their energies agreed within 0.13 meV per atom in nine of ten, but about one magnetic run in fifty ended in another state."}}, "run_times": {"relaxation_and_ground_state": ["The learned potential PET-OMat, first guess at the structure, which DFT may not use (10 atoms): 11 s on 4 vCPUs (AMD EPYC).", "Our DFT code, r²SCAN+rVV10 single point (10 atoms, 25 k-points, spin-polarised): 10 s on 4 vCPUs (AMD EPYC).", "Our DFT code, r²SCAN+rVV10 relaxation, 2 runs (10 atoms): 10 s (98 k-points, 2 steps) and 12 s (25 k-points, 8 steps) on 16 vCPUs (Intel Xeon).", "Our DFT code, r²SCAN+rVV10 single point with band energies, 2 runs (10 atoms, 3×3×3 k-mesh): 14 s (bands at 36 k-points) and 20 s (bands at 44 k-points) on 16 vCPUs (Intel Xeon).", "Our DFT code, r²SCAN+rVV10 single point with band energies (10 atoms, 3×3×3 k-mesh, bands at 15 k-points): 12 s on 4 vCPUs (AMD EPYC)."]}}